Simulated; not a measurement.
{"formula": "YAlO3", "space_group": "P6_3/mmc", "property": "relaxed structure and ground state", "method": {"name": "SCAN", "program": "VASP 6.6.1", "in_general": "The crystal is relaxed with density functional theory in VASP, a plane-wave PAW code, using SCAN, a meta-GGA functional, with spin. DFT starts from a learned potential's guess (PET-MAD or PET-OMat) where that lies near the starting structure, and from the starting structure too where the guess goes far. A few collinear magnetic orders are tried wherever a moment survives, and the relaxation keeps the starting symmetry unless such an order lowers it. All this is at 0 K, for perfectly ordered crystals, without zero-point energy, spin–orbit coupling, a Hubbard U or long-range dispersion forces. VASP gives the energies, forces and stresses, and our own optimiser moves the atoms and the cell, with the stress corrected for the finite cutoff.", "caveats": ["This hexagonal YAlO₃ follows an early report. A later study finds that compound to hold carbonate."]}, "values": {"volume_Å3_per_atom": 11.69, "density_g_per_cm3": 4.65, "formation_energy_eV_per_atom": -3.569, "band_gap_eV": 4.34, "least_direct_gap_eV": 4.68, "magnetic_order": "none"}, "structure": {"cell": {"a": 3.448, "c": 11.357}, "sites": [["Y", "2a", 0, 0, 0], ["Al", "2c", "1/3", "2/3", 0.25], ["O", "2b", 0, 0, 0.25], ["O", "4f", "1/3", "2/3", 0.0917]], "relaxed_in": "SCAN", "starting_structure": "a calculated one from the Materials Project", "before_relaxation": {"space_group": "P6_3/mmc", "cell": {"a": 3.489, "c": 11.484}, "sites": [["Y", "2a", 0, 0, 0], ["Al", "2c", "1/3", "2/3", 0.25], ["O", "2b", 0, 0, 0.25], ["O", "4f", "1/3", "2/3", 0.0917]]}}, "notes_on_the_results": {"notes": ["Relaxed YAlO₃: space group P6_3/mmc, 10 atoms in the primitive cell, 11.69 Å³ per atom, 4.65 g/cm³", "Neighbours: Y has 8 O (6 at 2.25 and 2 at 2.84 Å). Al has 5 O (2 at 1.80 and 3 at 1.99 Å) [AlO₅ trigonal bipyramid]. O1 has 3 Al at 1.99 Å and 2 Y at 2.84 Å. O2 has 1 Al at 1.80 Å and 3 Y at 2.25 Å. The shortest Y–Y distance is 3.45 Å, Al–Al 3.45 Å and Y–Al 3.47 Å.", "Formation energy: −3.569 eV per atom, from hcp Y (space group P6_3/mmc, ferromagnetic in SCAN, unlike the real metal), fcc Al (space group Fm-3m) and O₂ molecules.", "Magnetism: no moments survive from a start with parallel spins.", "Band gap (SCAN): 4.34 eV, indirect, from K to Γ. The least direct gap is 4.68 eV, at Γ."]}, "run_times": {"this_calculation": ["The learned potential PET-MAD, first guess at the structure, which DFT may not use (10 atoms): 9 s on 4 vCPUs (Intel Xeon).", "VASP, SCAN single point, 2 runs (10 atoms): 92 s (54 k-points, spin-polarised, light settings) and 1.9 min (243 k-points) on 4 vCPUs (Intel Xeon).", "The learned potential PET-OMat, finite-difference Hessian to precondition DFT's relaxation (10 atoms): 8 s on 4 vCPUs (Intel Xeon).", "VASP, SCAN relaxation (10 atoms, 54 k-points, 4 steps): 3.0 min on 4 vCPUs (Intel Xeon).", "VASP, SCAN single point with band energies (10 atoms, 98 k-points, bands at 64 k-points): 4.1 min on 4 vCPUs (Intel Xeon).", "Together these used 43 vCPU-minutes."]}}